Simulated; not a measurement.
{"formula": "Nb3CuAl3Si2", "space_group": "P-62m", "property": "orbital make-up of the electronic states", "method": {"name": "r²SCAN, with Löwdin's projections of the states", "program": "our DFT code", "known_error": "In our tests on 61 crystals, our DFT code and VASP agreed within 0.05 eV on a centre and 1 point on a share nine times in ten, but another choice of orbitals often changes a share by 10 to 60% of itself, and typically moves a centre by 0.1 eV, or by 0.3 for an early metal's d and 0.7 for a metal's p."}, "notes": ["Our DFT code projects the states on free atoms' orbitals, made orthogonal by Löwdin's method, and our own script averages over energy, so counts and shares are approximate.", "A shell's centre is the mean energy of the middle 80% of its filled states, over all its element's atoms, and its marks are the means around their 10% and 90% points. Its count includes its share of the bonds, so a formally empty shell has one too.", "Energies are from the Fermi level, and states are counted down to −12 eV, or −17 for Nb 4d, Al 3p and Si 3p. A shell may have gaps between its marks, so its centre is a mean and needn't be a level. Weight in a distant band can pull a mark far out, and the centre too.", "Densities of states are of both spins, and are converged to about 5%, except beside narrow peaks and in dips. Those at the Fermi level are averaged over about 0.1 eV, so beside a steep edge they take in its tail.", "The rest of the states lies in shells that aren't named, such as most elements' outer s, or in no orbital, as between the atoms. Most metals' empty p shells aren't projected on, so their neighbours' counts and shares take in part of that weight."], "values": {"filled_shells": {"Nb 4d": {"electrons_per_atom": 4.6, "centre_eV": -2.66, "lower_mark_eV": -6.6, "upper_mark_eV": -0.6}, "Cu 3d": {"electrons_per_atom": 9.7, "centre_eV": -4.69, "lower_mark_eV": -5.5, "upper_mark_eV": -3.4}, "Al 3p": {"electrons_per_atom": 2.2, "centre_eV": -4.49, "lower_mark_eV": -9.2, "upper_mark_eV": -1.4}, "Si 3p": {"electrons_per_atom": 2.8, "centre_eV": -4.4, "lower_mark_eV": -7.3, "upper_mark_eV": -2.2}}, "states_at_the_fermi_level_per_eV_per_atom": 0.51, "mean_states_per_eV_per_atom_in_ranges_from_the_fermi_level": {"−1.5 to 0 eV": 0.45, "−0.3 to 0 eV": 0.39, "0 to 0.3 eV": 0.63, "0 to 1.5 eV": 0.43}, "shares_at_the_fermi_level_percent": {"Nb 4d": 73, "Al 3p": 10, "Si 3p": 3, "Cu 3d": 2, "the rest": 12}, "states_at_the_fermi_level_per_eV_per_atom_of_its_element": {"Nb 4d": 1.11, "Cu 3d": 0.1, "Al 3p": 0.16, "Si 3p": 0.066}}, "structure": {"cell": {"a": 6.611, "c": 3.52}, "sites": [["Nb", "3f", 0.4078, 0, 0], ["Cu", "1a", 0, 0, 0], ["Al", "3g", 0.7471, 0, 0.5], ["Si", "2d", "1/3", "2/3", 0.5]], "relaxed_in": "r²SCAN", "starting_structure": "a calculated one from the Alexandria database"}, "ground_state": {"method": "r²SCAN", "program": "our DFT code", "energy_above_hull_meV_per_atom": 73, "magnetic_order": "none"}, "notes_on_the_results": {"notes": ["Within 1.5 eV of the Fermi level the density of states, per eV and atom and averaged over about 0.1 eV, is highest (0.89) at −0.95 eV. It stays above half of that from −1.83 to −0.78 eV, which reaches beyond those 1.5 eV. Within 1.5 eV of the Fermi level it is lowest (0.15) at −0.50 eV."]}, "run_times": {"this_property": ["Our DFT code, r²SCAN single point with density of states (9 atoms, 360 k-points, 2,736-point k-mesh for the density of states): 12 s on 16 vCPUs (AMD EPYC)."]}}